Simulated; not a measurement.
{"formula": "TeSe2", "space_group": "C2/m", "property": "surface energy and band edges", "of": {"face": "(1 0 0)", "termination": "Se, with Te at 0.92 Å beneath it as cut"}, "method": {"name": "r²SCAN+rVV10 on a slab, with HSE06 for the band edges that are marked so", "program": "dft", "known_error": "In our tests on ten faces, ionisation energies were on average 0.4 eV off in HSE06 and 0.8 in r²SCAN, and up to 1.1 and 1.7 too low (MgO), and seven faces' affinities 0.3 and 0.4 eV off on average, and up to 0.9 and 1.2; the surface energy is untested."}, "notes": ["Layers, chains or molecules can stay where the learned potential left them, with forces under the limit, so the outer atoms' moves are unsure.", "The cut breaks no bond between nearest neighbours.", "The slab is bare and stoichiometric. A learned potential (PET-OMat) chose its cut and starting positions, from which r²SCAN+rVV10 relaxed it, with its middle held. A reconstruction may have been missed.", "The values leave out spin–orbit coupling.", "The remaining notes are on the crystal's structure and ground state.", "Without spin–orbit coupling, a narrow gap in r²SCAN+rVV10 of a compound of Sb, Te, Hg or Tl can be too wide as well as too narrow."], "values": {"surface_energy_J_per_m2": 0.13, "cleavage_energy_meV_per_A2": 16.8, "ionisation_energy_eV": 5.14, "electron_affinity_eV": 4.32, "ionisation_energy_hse06_eV": 5.31, "electron_affinity_hse06_eV": 4.13, "gap_at_face_eV": 0.82, "tensile_surface_stress_averaged_over_directions_N_per_m": 0.0, "outer_atoms_move_out_from_slab_middle_A": {"Se": 0.01}}, "structure": {"cell": {"a": 10.18, "b": 3.925, "c": 5.105, "beta": 109.18}, "sites": [["Te", "2a", 0, 0, 0], ["Se", "4i", 0.4044, 0, 0.5841]], "relaxed_in": "r²SCAN+rVV10", "starting_structure": "a calculated one from the Alexandria database", "slab": {"atoms": 15, "thickness_A": 24.0, "surface_cell": {"a": 3.93, "b": 5.11, "gamma": 90.0}}}, "ground_state": {"method": "r²SCAN+rVV10", "program": "dft", "energy_above_hull_meV_per_atom": 58, "magnetic_order": "none"}, "notes_on_the_results": {"notes": ["The remaining notes are on the crystal's structure and ground state.", "The crystal lies 58 meV per atom above another structure of this formula, one from the Materials Project in space group C2, whose strongest bonds, judged by their lengths, form chains."]}, "run_times": {"this_property": ["The learned potential PET-OMat, first guess at the structure, which DFT may not use (3 atoms): 10 s on 4 vCPUs (Intel Xeon).", "The learned potential PET-OMat, screening and relaxations of candidate slabs, 3 runs (at most 128 atoms): from 30 s (1 face) to 72 s (12 faces) on 16 vCPUs, summing to 2.3 min.", "r²SCAN+rVV10 relaxation in a fixed cell, 8 runs (cell with vacuum): from 7 s (9 atoms, 30 k-points, 4 steps) to 96 s (48 atoms, 12 k-points, 8 steps) on 16 vCPUs (AMD EPYC), summing to 5.9 min.", "r²SCAN+rVV10 single point, 7 runs: from 10 s (3 atoms, 336 k-points) to 27 s (18 atoms, 9 k-points, cell with vacuum) on 4 vCPUs, summing to 2.0 min.", "r²SCAN+rVV10 single point, 9 runs (cell with vacuum): from 9 s (15 atoms, 48 k-points) to 42 s (48 atoms, 15 k-points) on 16 vCPUs (AMD EPYC), summing to 3.2 min.", "r²SCAN+rVV10 single point with band energies, 4 runs (cell with vacuum): from 17 s (15 atoms, 48 k-points, bands at 33 k-points) to 72 s (48 atoms, 15 k-points, bands at 17 k-points) on 16 vCPUs (AMD EPYC), summing to 3.0 min.", "r²SCAN+rVV10 single point with band energies (3 atoms, 243 k-points, bands at 1 k-point): 8 s on 4 vCPUs (AMD EPYC).", "HSE06 single point with band energies (3 atoms, 243 k-points, bands at 8 k-points): 16 s on 16 vCPUs (AMD EPYC).", "HSE06 single point, 4 runs (cell with vacuum): from 19 s (9 atoms, 20 k-points) to 2.8 min (36 atoms, 6 k-points) on 16 vCPUs (AMD EPYC), summing to 4.4 min.", "Together these used 5.2 vCPU-hours.", "These runs were for 4 cuts of its faces together."]}}